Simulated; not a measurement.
{"formula": "Cs4RbCd3F12", "space_group": "Im-3m", "property": "magnetic ordering temperature, exchange couplings and magnons", "method": {"name": "r²SCAN linear response, with a classical Monte Carlo", "program": "The DFT code and UppASD 6.0.2", "known_error": "Our tests had too few crystals with such spins to give its error, but a weak ferromagnet's temperature can be over ten times too high."}, "notes": ["These values belong to the calculated collinear order, which may well not be the real one, and another order would have others.", "The spins are turned slightly, with all the electrons free to relax, and the energy is mapped on E = −Σ J e·e over pairs of unit vectors, so a positive J favours parallel spins.", "The response is on a k-mesh of 343 points, with 212 empty bands and a smearing of 0.1 eV.", "The Curie–Weiss temperature is much rougher than an ordering temperature, and can have the wrong sign where couplings compete.", "An element's sites are numbered as they come in the structure.", "The remaining notes are on the crystal's structure and ground state.", "Without a U, r²SCAN can turn an insulating oxide or halide with moments into a metal.", "r²SCAN can give a metal moments that are too large, or that the real one lacks, and can choose the wrong order."], "caution": "Some of these results are doubtful; see the notes after them.", "values": {"curie_temperature_K": null}, "structure": {"cell": {"a": 9.209}, "sites": [["Cs", "8c", 0.25, 0.25, 0.25], ["Rb", "2a", 0, 0, 0], ["Cd", "6b", 0, 0.5, 0.5], ["F", "12d", 0.25, 0, 0.5], ["F", "12e", 0.2762, 0, 0]], "relaxed_in": "r²SCAN", "starting_structure": "a calculated one from the Alexandria database"}, "ground_state": {"method": "r²SCAN", "program": "dft", "energy_above_hull_meV_per_atom": 19, "magnetic_order": "ferromagnetic", "kind_of_order_is_decided_in_this_method": false}, "notes_on_the_results": {"notes": ["None of the figures below is given as a value, since its spins lie on molecules or small clusters, whose atoms turn together, and the model takes each atom for a spin of its own.", "An oxide or a halide without a gap is often a false metal, whose couplings can be far from the real crystal's.", "In this calculation it is a metal. Its spins are Cd 0.06, F1 0.04 and F2 0.09 μB, as the DFT code shares out the whole cell's spin among its atoms, which gives them much of what they induce around them.", "The chief couplings in meV, each with the first atom's number of such neighbours: Cd–F2 +13.4 (2 at 2.06 Å); Cd–F1 +3.9 (4 at 2.30 Å); F1–F2 +1.8 (4 at 3.09 Å); F1–F1 −0.9 (4 at 3.26 Å), +1.6 (2 at 4.60 Å); F2–F2 −0.01 (4 at 3.60 Å), +4.6 (1 at 4.12 Å). They are chosen by strength, number and nearness, and the strongest left out is Cd–Cd +1.5 (4 at 4.60 Å).", "All of one atom's couplings add up to: Cd +51.8, F1 +15.0, F2 +28.8 meV. The model fades them out between 7 and 14 Å, and each sum is of the faded ones, though the chief couplings are given whole.", "In the model this order is stable against every small turn, so no spiral, canting or other order lies lower.", "In a classical Monte Carlo (UppASD) it orders at 63 K, against 126 K in mean field. Moments this small change their size as they turn, which the model leaves out, so the temperatures may be wrong by a factor of two or more. The Curie–Weiss temperature is +102 K.", "Magnons, by UppASD's linear spin-wave theory without anisotropy: their band is 2170 meV wide, and the stiffness D of ħω = Dq² is 942 meV Å². That is an exchange stiffness A of 0.96 pJ/m. The higher magnons would be broadened by the electrons' spin flips. The model holds these small moments at a fixed size, so its magnons may be far off.", "The remaining notes are on the crystal's structure and ground state.", "The ground state's Fermi level lies about 0.2 eV below a gap of about 4.9 eV, with 1 hole between them for every 20 atoms. A functional without exact exchange, or a high symmetry, can spread out a carrier that the real crystal traps."]}, "run_times": {"this_property": ["r²SCAN single point (20 atoms, 32 k-points, spin-polarised, light settings): 25 s on 4 vCPUs (Intel Xeon).", "r²SCAN single point with exchange couplings (20 atoms, 7×7×7 k-mesh, spin-polarised): 64 min on 16 vCPUs (Intel Xeon).", "UppASD, classical Heisenberg Monte Carlo temperature scan with the model's ground state and spin waves (15 spins and 3,222 couplings per cell, supercells of some thousands of spins): 32 s on 16 vCPUs (AMD EPYC).", "Together these used 17 vCPU-hours."]}}